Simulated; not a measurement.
{"formula": "Mg3AgGa", "space_group": "C2/m", "property": "plasma frequency and Fermi velocity", "method": {"name": "r²SCAN", "program": "The DFT code and BoltzTraP2 26.3.1", "known_error": "In our tests on 28 metals, its plasma frequencies missed the measured ones by 13% in the median and were mostly too high, most of all in the magnets Fe and FeSn, at 1.7 and 2.6 times the measured."}, "notes": ["BoltzTraP2 interpolated the bands from 6954 irreducible k-points. The sums over the Fermi surface are at 300 K, without spin–orbit coupling. The plasma frequency is Drude's, unscreened. All electrons are taken to have one mean free path λ, which isn't calculated. Correlations that make electrons heavier are left out."], "structure": {"cell": {"a": 10.448, "b": 4.833, "c": 7.982, "beta": 107.71}, "sites": [["Mg", "4i", 0.0708, 0, 0.3497], ["Mg", "4i", 0.2497, 0, 0.747], ["Mg", "4i", 0.4279, 0, 0.1449], ["Ag", "4i", 0.1404, 0, 0.0349], ["Ga", "4i", 0.3652, 0, 0.4623]], "relaxed_in": "r²SCAN", "starting_structure": "a calculated one from the Alexandria database"}, "values": {"plasma_frequency_eV": 5.94, "rms_fermi_velocity_1e5_m_per_s": 8.83, "resistivity_times_mean_free_path_1e-16_ohm_m2": 13.3, "lowest_plasma_frequency_eV": 5.43, "highest_plasma_frequency_eV": 6.55, "resistivity_times_mean_free_path_along_best_axis_1e-16_ohm_m2": 11.3, "resistivity_times_mean_free_path_along_worst_axis_1e-16_ohm_m2": 15.5}, "ground_state": {"method": "r²SCAN", "program": "dft", "energy_above_hull_meV_per_atom": 61, "magnetic_order": "none"}, "notes_on_the_results": {"notes": ["The plasma frequency is 6.55 eV normal to the bc plane, 5.79 along b and 5.43 along c, with a root mean square of 5.94. On their own k-mesh, these sums have 0.33 states per eV and atom at the Fermi level.", "The resistivity times λ is 11.3 × 10⁻¹⁶ Ω m² normal to the bc plane, 13.9 along b and 15.5 along c, with a harmonic mean of 13.3."]}, "run_times": {"this_property": ["r²SCAN single point with band energies, 13 runs (10 atoms, 240 k-points): from 11 s (bands at 113 k-points) to 42 s (bands at 1,739 k-points) on 16 vCPUs (AMD EPYC), summing to 4.7 min.", "BoltzTraP2, band interpolation and Boltzmann transport, 4 runs (10 atoms, 6 bands): from 17 s (323 irreducible k-points) to 51 s (2,341 irreducible k-points) on 4 vCPUs (AMD EPYC), summing to 1.8 min.", "BoltzTraP2, band interpolation and Boltzmann transport (10 atoms, 6 bands, 6,954 irreducible k-points): 3.0 min on 32 vCPUs (AMD EPYC).", "Together these used 3.0 vCPU-hours."]}}